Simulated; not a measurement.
{"material": "amorphous Zr₄₃Ti₂₄Sc₁₉Hf₁₄ oxide", "family": "amorphous high-κ oxides", "design": {"base": "Zr", "second": "Ti", "second_percent": 24, "third": "Hf", "third_percent": 14, "fourth": "Sc", "fourth_percent": 19, "nitrogen": 0}, "nominal_atomic_percent": {"Hf": 4.82, "O": 65.58, "Sc": 6.54, "Ti": 8.26, "Zr": 14.8}, "method": "One cell of this glass, which learned potentials quenched from the melt and DFT then relaxed. One cell's values scatter about the glass's. Springs kept the hot anions from pairing. So fast a quench leaves more disorder than a real glass has, and the composition may really crystallise or unmix. VASP then calculated the cells in r²SCAN+rVV10 at one k-point, without spin. A cell counts as relaxed if no force is over 0.15 eV/Å. A learned potential proposes how the ions follow a strain or a field, and directions in which it slides are pinned. That can leave one cell's modulus a fifth too high. The moduli are Voigt's averages, an upper bound. Neighbours are counted within 1.32 times the cation's usual distance to its three nearest anions, and their means are over the cations. The mean bond length averages each kind of bond's median. The formation energy is from the elements' crystals and molecules, whose runs had their own cutoff and k-meshes, with no correction. The electrons' responses are plain r²SCAN's. The spectrum is of independent electrons on a finer mesh, with the empty bands raised by HSE06's shift. Tauc's line is fitted where α is 30,000 to 200,000 per cm, and no gap is given where it ends well below the cells' lowest transitions. The index is at 633 nm, from ε∞ in a finite field, with that spectrum's dispersion.", "check_against_measurements": {"summary": "Against measurements on dense films and bulk glasses of oxides and oxynitrides, this method's mean error, and its root-mean-square error in a change, were: density 1% low and 5% (45 cases); Young's modulus 18% low and 21% (29 cases); index 1% high and 3% (34 cases); dielectric constant κ 3% low and 37% (76 cases); Tauc gap 13% low and 23% (31 cases, and 1 with no value). Over amorphous materials of all sorts, they were 1% high and 2% for 50 bond lengths, and 1% high and 13% for 53 coordination numbers. No formation energy or thermal conductivity was compared.", "properties": {"density": {"bar": "met", "least_change_taken_as_resolved": "12%"}, "Young's modulus": {"bar": "missed, with an error in a change of 21% (23% among films), against a bar of 11% and 64% for predicting no change", "least_change_taken_as_resolved": "26%"}, "refractive index": {"bar": "missed, with an error in a change of 4.1% among films, against a bar of 3.5% and 19% for predicting no change", "least_change_taken_as_resolved": "7%"}, "dielectric constant κ": {"bar": "missed, with an error in a change of 37% (45% among films), against a bar of 15% and 90% for predicting no change", "least_change_taken_as_resolved": "57%"}, "Tauc gap": {"bar": "missed, with an error in a change of 23%, against a bar of 9% and 39% for predicting no change", "least_change_taken_as_resolved": "26%"}, "mean bond length": {"bar": "missed, with an error in a change of 2.7% among films, against a bar of 2% and 22% for predicting no change", "least_change_taken_as_resolved": "4%"}, "mean coordination number": {"bar": "missed, with an error in a change of 13% (15% among films), against a bar of 10% and 69% for predicting no change", "least_change_taken_as_resolved": "17%"}}}, "known_limit": "In the comparison with measurements, five of nine films with much La or Zr had a calculated κ of 1.6 to 1.8 times the measured one, though two of LaLuO₃ had a third too little. So a rise in κ that comes from adding either may not be real.", "atoms_in_the_cell": {"Hf": 5, "O": 63, "Sc": 6, "Ti": 8, "Zr": 14}, "density_g_per_cm3": 5.654, "youngs_modulus_gpa": 152.757, "mean_coordination": 6.333, "mean_bond_length_angstrom": 2.081, "formation_energy_ev_per_atom": -3.63, "bulk_modulus_gpa": 133.533, "shear_modulus_gpa": 58.334, "failures": [], "structure_from_the_learned_potential": {"cubic_cell_side_angstrom": 10.421, "positions_angstrom": {"Hf": [[0.013, 10.374, 2.703], [9.575, 9.316, 5.749], [4.736, 3.321, 10.026], [1.743, 1.522, 0.266], [4.272, 0.965, 2.156]], "O": [[2.919, 5.331, 8.163], [0.602, 8.523, 2.096], [8.58, 5.314, 8.163], [5.725, 2.287, 8.549], [5.799, 4.649, 3.483], [3.31, 4.735, 2.969], [5.085, 0.04, 5.457], [6.598, 9.368, 0.351], [8.824, 5.18, 0.395], [3.369, 9.674, 3.846], [8.89, 7.481, 1.575], [0.65, 0.921, 9.165], [3.504, 7.411, 0.627], [1.251, 6.347, 1.006], [3.385, 7.435, 5.985], [5.972, 7.395, 8.924], [8.141, 0.09, 9.097], [7.698, 10.051, 6.348], [6.239, 0.602, 2.751], [9.055, 0.447, 4.349], [0.721, 8.225, 6.845], [0.091, 1.624, 1.664], [9.317, 3.353, 4.904], [0.727, 8.865, 9.911], [0.644, 6.442, 9.102], [8.516, 2.314, 10.259], [8.706, 7.62, 9.353], [7.942, 2.873, 2.524], [0.233, 3.079, 7.297], [2.123, 0.19, 1.812], [9.36, 7.937, 4.337], [3.881, 1.92, 3.865], [8.538, 7.799, 6.798], [1.549, 7.032, 3.974], [4.981, 5.027, 6.085], [10.282, 0.37, 6.981], [6.042, 4.482, 0.659], [0.876, 3.424, 0.168], [3.508, 5.02, 0.247], [5.722, 4.865, 8.577], [2.395, 4.878, 5.614], [8.11, 2.795, 7.307], [2.766, 0.118, 6.814], [8.323, 5.637, 3.531], [4.159, 2.673, 6.525], [3.035, 2.558, 8.922], [3.272, 2.595, 1.177], [4.323, 9.507, 1.47], [5.471, 1.643, 0.59], [3.128, 10.399, 9.506], [8.564, 10.033, 1.837], [6.733, 8.347, 3.668], [3.237, 7.82, 8.63], [5.448, 9.836, 8.315], [1.942, 2.311, 5.445], [6.371, 6.953, 1.145], [4.229, 7.276, 3.18], [7.541, 4.946, 5.835], [6.548, 2.601, 5.069], [1.051, 0.104, 4.518], [10.396, 5.742, 6.34], [6.012, 7.61, 6.225], [0.233, 4.541, 2.632]], "Sc": [[7.629, 6.95, 5.018], [4.278, 0.99, 7.909], [4.807, 8.45, 4.763], [10.135, 6.607, 3.013], [0.074, 1.78, 5.43], [4.061, 3.894, 4.625]], "Ti": [[9.185, 4.234, 6.505], [10.265, 7.525, 0.197], [2.979, 0.69, 5.025], [1.762, 6.62, 5.666], [2.484, 6.411, 9.662], [7.356, 8.416, 1.891], [7.545, 4.022, 3.92], [9.701, 6.7, 7.863]], "Zr": [[4.691, 6.53, 7.387], [7.359, 0.84, 0.743], [7.172, 5.808, 9.907], [1.509, 9.683, 8.183], [2.696, 8.423, 2.305], [6.836, 0.669, 4.679], [1.938, 4.445, 1.589], [9.264, 1.623, 8.485], [2.284, 3.523, 7.205], [4.896, 5.742, 1.997], [6.124, 3.53, 6.967], [7.244, 8.951, 8.118], [9.416, 3.538, 1.292], [4.6, 8.891, 9.998]]}}, "structure_relaxed_by_dft": {"cubic_cell_side_angstrom": 10.4, "positions_angstrom": {"Hf": [[0.015, 10.351, 2.681], [9.579, 9.293, 5.721], [4.725, 3.309, 10.004], [1.752, 1.507, 0.249], [4.264, 0.942, 2.159]], "O": [[2.891, 5.324, 8.135], [0.582, 8.484, 2.088], [8.545, 5.304, 8.149], [5.721, 2.278, 8.533], [5.792, 4.686, 3.493], [3.308, 4.728, 2.957], [5.073, 0.08, 5.477], [6.59, 9.338, 0.347], [8.822, 5.19, 0.401], [3.391, 9.692, 3.819], [8.847, 7.47, 1.574], [0.631, 0.889, 9.159], [3.489, 7.373, 0.638], [1.239, 6.328, 1.025], [3.382, 7.428, 5.979], [5.958, 7.372, 8.921], [8.107, 0.087, 9.059], [7.694, 10.03, 6.314], [6.227, 0.579, 2.737], [9.039, 0.455, 4.325], [0.721, 8.199, 6.837], [0.112, 1.642, 1.675], [9.283, 3.356, 4.897], [0.756, 8.812, 9.884], [0.633, 6.396, 9.098], [8.504, 2.309, 10.224], [8.691, 7.615, 9.328], [7.919, 2.882, 2.519], [0.227, 3.064, 7.275], [2.097, 0.147, 1.78], [9.336, 7.921, 4.311], [3.876, 1.938, 3.846], [8.535, 7.779, 6.77], [1.547, 7.024, 3.973], [4.978, 5.033, 6.073], [10.275, 0.372, 6.951], [6.024, 4.468, 0.674], [0.872, 3.41, 0.145], [3.49, 5.002, 0.236], [5.695, 4.852, 8.573], [2.4, 4.869, 5.594], [8.086, 2.793, 7.291], [2.757, 0.128, 6.794], [8.306, 5.64, 3.524], [4.148, 2.676, 6.509], [3.028, 2.547, 8.907], [3.261, 2.578, 1.183], [4.321, 9.465, 1.471], [5.446, 1.621, 0.581], [3.127, 10.386, 9.482], [8.556, 10.024, 1.811], [6.71, 8.362, 3.693], [3.224, 7.807, 8.618], [5.438, 9.812, 8.305], [1.931, 2.302, 5.426], [6.348, 6.952, 1.157], [4.221, 7.274, 3.2], [7.525, 4.942, 5.824], [6.515, 2.611, 5.046], [1.043, 0.084, 4.499], [10.379, 5.719, 6.343], [6.009, 7.623, 6.249], [0.236, 4.517, 2.626]], "Sc": [[7.611, 6.932, 5.018], [4.29, 0.974, 7.878], [4.795, 8.453, 4.777], [10.115, 6.577, 3.007], [0.062, 1.778, 5.385], [4.079, 3.903, 4.603]], "Ti": [[9.17, 4.228, 6.511], [10.241, 7.514, 0.231], [2.994, 0.712, 5.014], [1.764, 6.602, 5.669], [2.459, 6.398, 9.646], [7.323, 8.419, 1.905], [7.525, 4.019, 3.921], [9.674, 6.694, 7.866]], "Zr": [[4.679, 6.514, 7.388], [7.34, 0.833, 0.707], [7.155, 5.794, 9.903], [1.516, 9.661, 8.159], [2.688, 8.393, 2.31], [6.842, 0.673, 4.662], [1.937, 4.405, 1.579], [9.247, 1.608, 8.449], [2.278, 3.511, 7.189], [4.872, 5.746, 1.987], [6.116, 3.533, 6.954], [7.223, 8.913, 8.075], [9.399, 3.521, 1.278], [4.593, 8.865, 9.983]]}}, "run_times": ["melt and quench on the learned potential PET-MAD-S 1.6 (with VASP's single points, to correct its pressure), 6 runs (96 to 102 atoms): 6,128 to 10,470 s each on 4 vCPUs (AMD EPYC).", "r²SCAN+rVV10 relaxation in VASP, 6 runs (96 to 102 atoms): 484 to 1,971 s each on 16 vCPUs (AMD EPYC).", "r²SCAN response to a field in VASP, 4 runs (96 to 102 atoms): 1,230 to 2,163 s each on 16 vCPUs (AMD EPYC, Intel Xeon).", "r²SCAN+rVV10 force constants in VASP, 4 runs (96 to 102 atoms): 636 to 807 s each on 16 vCPUs (AMD EPYC, Intel Xeon).", "r²SCAN+rVV10 elastic constants in VASP, 6 runs (96 to 102 atoms): 1,171 to 1,468 s each on 16 vCPUs (AMD EPYC, Intel Xeon).", "HSE06 levels in VASP, 4 runs (96 to 102 atoms): 226 to 401 s each on 16 vCPUs (AMD EPYC, Intel Xeon).", "r²SCAN optical spectrum in VASP, 4 runs (96 to 102 atoms): 835 to 1,731 s each on 16 vCPUs (AMD EPYC, Intel Xeon)."]}